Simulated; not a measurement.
{"formula": "Bi2GeSe4", "space_group": "R3m", "property": "relaxed structure and formation energy", "method": {"name": "r²SCAN+rVV10", "program": "dft", "known_error": "On layered crystals in our tests, it missed measured formation enthalpies by 0.08 eV per atom and volumes by 1.9% on average. Its competing phases and elements may have used any of our builds. Put on one zero, their energies agreed within 0.13 meV per atom in nine of ten, but about one magnetic run in fifty ended in another state."}, "notes": ["A learned potential took the relaxation's first steps, and DFT finished it. No distortion of lower symmetry was looked for, except any that an order of spins or orbitals brings, so the crystal may be unstable against one.", "The hull is built from a list of measured and predicted phases of these elements, in the same method. Most of those were relaxed by a learned potential and then loosely by DFT, which in a few left the potential's cell as it was.", "Without spin–orbit coupling, which lowers free atoms of Tl, Pb, Bi and Po, the cohesive energy is too high.", "A label such as Bi1 counts that element's sites, in the structure's order.", "The formation energy is relative to rhombohedral Bi, diamond Ge and trigonal Se.", "Without spin–orbit coupling, the gap in r²SCAN+rVV10 of a compound of Pb, Bi or Po can be far wider than the real one, as it is in PbTe and Bi₂Te₃.", "With spin–orbit coupling a gap in r²SCAN+rVV10 is usually too narrow, so it needn't be nearer the real one than the gap without."], "caution": "Some of these results are doubtful; see the notes after them.", "values": {"formation_energy_eV_per_atom": -0.336, "energy_above_hull_meV_per_atom": 47, "cohesive_energy_eV_per_atom": 3.19, "band_gap_eV": 0.33, "gap_is_direct": false, "least_direct_gap_eV": 0.39, "density_g_per_cm3": 7.01, "volume_Å3_per_atom": 27.3, "magnetic_order": "none", "formation_energy_with_spin_orbit_eV_per_atom": -0.27, "band_gap_with_spin_orbit_eV": 0.0, "states_at_fermi_level_with_spin_orbit_per_eV_per_atom": null, "dimensions_of_bonding": 2, "is_polar": true, "nearest_neighbours_Å": {"Ge–Se": 2.65, "Bi–Se": 2.83}, "neighbours": {"Bi1 and Bi2": "6 Se at 2.83 to 3.09 Å [BiSe₆ octahedron, angles 82 to 93°]", "Ge": "6 Se (3 at 2.65 and 3 at 3.22 Å) [GeSe₃ trigonal pyramid]", "Se1": "3 Bi at 2.83 Å", "Se2": "3 Bi at 2.86 Å and 3 Ge at 3.22 Å", "Se3": "6 Bi (3 at 3.03 and 3 at 3.09 Å)", "Se4": "3 Ge at 2.65 Å"}, "lowest_mixture_of_other_formulas": [{"formula": "Bi2Se3", "space_group": "R-3m", "share_of_atoms": 0.714, "formation_energy_eV_per_atom": -0.439, "structure_is_from": "the Materials Project"}, {"formula": "GeSe", "space_group": "R-3m", "share_of_atoms": 0.286, "formation_energy_eV_per_atom": -0.242, "structure_is_from": "Alexandria"}], "energy_above_that_mixture_meV_per_atom": 47}, "structure": {"cell": {"a": 4.068, "c": 39.996}, "sites": [["Bi", "3a", 0, 0, 0], ["Bi", "3a", 0, 0, 0.4317], ["Ge", "3a", 0, 0, 0.5709], ["Se", "3a", 0, 0, 0.1378], ["Se", "3a", 0, 0, 0.2927], ["Se", "3a", 0, 0, 0.7147], ["Se", "3a", 0, 0, 0.8736]], "relaxed_in": "r²SCAN+rVV10", "before_relaxation": {"source": "a calculated one, made by putting other elements into a structure from the Materials Project or the Crystallography Open Database and relaxing it with the learned potential PET-OMat", "space_group": "R3m", "cell": {"a": 4.132, "c": 41.163}, "sites": [["Bi", "3a", 0, 0, 0], ["Bi", "3a", 0, 0, 0.4292], ["Ge", "3a", 0, 0, 0.5714], ["Se", "3a", 0, 0, 0.1343], ["Se", "3a", 0, 0, 0.2939], ["Se", "3a", 0, 0, 0.7134], ["Se", "3a", 0, 0, 0.8749]]}}, "notes_on_the_results": {"notes": ["The values with spin–orbit coupling rest on a further run, with no atom moved. All the others leave it out. In our tests on four compounds of Pb, formation energies lay 0.12 eV per atom below measured enthalpies on average without the coupling, and 0.03 below with it. Its states at the Fermi level have no value with spin–orbit coupling, since the mesh of k-points doesn't resolve so few.", "With a gap as narrow as this crystal's, r²SCAN+rVV10 can put the wrong valley lowest, as it does in Ge.", "Through its 6 Se, Bi1 shares edges with 9 Bi and 3 Ge, and corners with 3 Bi (Bi–Se–Bi 179°) and 3 Ge. Through its 6 Se, Bi2 shares edges with 9 Bi, and corners with 3 Bi (Bi–Se–Bi 179°). Through its 6 Se, Ge shares edges with 3 Bi and 6 Ge, and corners with 3 Bi.", "The strongest bonds, judged by their lengths, form layers, and the shortest contact between those is Se–Se at 3.63 Å.", "Another structure of this formula, one built by analogy with a form of PbBi₂Se₄, in space group R-3m, lies 20 meV per atom below the crystal. That structure has a formation energy of −0.356 eV per atom and 27.1 Å³ per atom, and is listed with 7 atoms in its primitive cell. On its own mesh of k-points, that structure's gap is 1.0 eV in r²SCAN+rVV10 (a full calculation, which looks between those k-points, may find it up to 1 eV narrower, or closed).", "The GeSe in the mixture lies 29 meV per atom below a measured form, which is in space group Pnma (COD 1528768).", "No moments survive from a start with parallel spins.", "The band gap is indirect, from a point near k = (0, 0.09, 0.44) to the zone-boundary point k = (0, 0, 1.5). At their nearest, the two edges' k-points lie 0.23 Å⁻¹ apart. The least direct gap lies at the zone-boundary point k = (0, 0, 1.5). Here k is in the reciprocal axes of the conventional cell.", "With spin–orbit coupling any gap is at most 0.04 eV."]}, "run_times": {"relaxation_and_ground_state": ["r²SCAN+rVV10 single point, 4 runs (7 atoms): from 5 s (100 k-points) to 10 s (64 k-points, spin-polarised) on 4 vCPUs, summing to 29 s.", "r²SCAN+rVV10 relaxation, 2 runs (7 atoms): 24 s (98 k-points, 8 steps) and 41 s (256 k-points, 7 steps) on 4 vCPUs (Intel Xeon).", "r²SCAN+rVV10 single point with band energies, 2 runs (7 atoms, 128 k-points): 9 s (bands at 22 k-points) and 53 s (bands at 89 k-points) on 4 vCPUs.", "r²SCAN+rVV10+SOC single point with band energies (7 atoms, 100 k-points, bands at 9 k-points): 9 s on 16 vCPUs (AMD EPYC).", "r²SCAN+rVV10+SOC single point with density of states (7 atoms, 98 k-points, 784-point k-mesh for the density of states): 70 s on 16 vCPUs (Intel Xeon).", "Together these used 31 vCPU-minutes."]}}